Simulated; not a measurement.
{"formula": "Ag2GeS3", "space_group": "Imm2", "property": "electric field gradients and quadrupole couplings", "method": {"name": "r²SCAN", "program": "dft", "known_error": "In our tests on 74 crystals, 83 quadrupole couplings of various elements lay typically 10% from the measured ones, and within 25% four times in five, though small ones can be far off."}, "notes": ["The gradients are for atoms at rest. Vzz is the tensor's principal value of largest size. A coupling is the size of eQVzz/h, for the isotope's tabulated quadrupole moment Q (Stone, IAEA, INDC(NDS)-0833, 2021). A site's number counts its element's sites in the structure's order.", "The remaining notes are on the crystal's structure and ground state.", "r²SCAN puts Cu's and Ag's filled d levels too high, so such a compound's gap is typically 0.6 to 1.1 eV too narrow, and can close."], "caution": "The crystal's structure or ground state is in some doubt; see the notes after the results.", "structure": {"cell": {"a": 3.761, "b": 11.754, "c": 6.039}, "sites": [["Ag", "4d", 0, 0.342, 0], ["Ge", "2a", 0, 0, 0.028], ["S", "2b", 0, 0.5, 0.2902], ["S", "4d", 0, 0.1575, 0.2161]], "relaxed_in": "r²SCAN", "starting_structure": "a calculated one from the Alexandria database"}, "values": {"sites": {"Ag": {"Vzz_1e21_V_per_m2": -4.0, "asymmetry": 0.12}, "Ge": {"Vzz_1e21_V_per_m2": -10.7, "asymmetry": 0.36, "isotope": "73Ge", "quadrupole_coupling_size_MHz": 50.6, "highest_NQR_line_MHz": 8.34}, "S1": {"Vzz_1e21_V_per_m2": -14.4, "asymmetry": 0.67, "Vzz_axis": "along b", "isotope": "33S", "quadrupole_coupling_size_MHz": 24.1, "highest_NQR_line_MHz": 12.9}, "S2": {"Vzz_1e21_V_per_m2": 15.2, "asymmetry": 0.35, "Vzz_axis": "towards a neighbouring Ge", "isotope": "33S", "quadrupole_coupling_size_MHz": 25.5, "highest_NQR_line_MHz": 13.0}}}, "ground_state": {"method": "r²SCAN", "program": "dft", "energy_above_hull_meV_per_atom": 28, "magnetic_order": "none"}, "notes_on_the_results": {"notes": ["By Löwdin's projections, S1's p orbital along the axis of Vzz holds 1.80 electrons, and the two across it 1.41 each on average; S2's p orbital along the axis of Vzz holds 1.30 electrons, and the two across it 1.74 each on average. These counts move charge from anions to cations, so they compare only between sites with like neighbours, and to about 0.03 electron. In our tests such counts followed large changes of a gradient, but not always those of about 10%.", "The remaining notes are on the crystal's structure and ground state.", "The crystal lies 28 meV per atom above another structure of this formula, one from our own calculations in space group Cc.", "Another structure of this formula, one from the Materials Project in space group Cmc2_1, lies 22 meV per atom below the crystal."]}, "run_times": {"this_property": ["r²SCAN single point with electric field gradients (6 atoms, 288 k-points): 11 s on 4 vCPUs (AMD EPYC).", "r²SCAN single point (6 atoms, 288 k-points): 16 s on 4 vCPUs (AMD EPYC).", "Together these used 1.8 vCPU-minutes."]}}